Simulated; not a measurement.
{"formula": "AgGaCr4S8", "space_group": "F-43m", "property": "band gap and magnetic moments under pressure", "method": {"name": "r²SCAN, from cells of slightly less and more volume with the shape and atoms relaxed, at 0 K", "program": "dft", "known_error": "In our tests of r²SCAN on nine mostly stiff crystals without moments, the gap's dE/d ln V was on average 1.0 eV from the measured one and its dE/dP 7 meV per GPa, though a soft crystal's error per GPa can be many times that, and those tests say nothing of a magnet's slopes."}, "notes": ["The remaining notes are on the crystal's structure and ground state.", "r²SCAN can choose the wrong magnetic order, or give one to a crystal that really has none."], "caution": "Some of these results are doubtful; see the notes after them.", "values": {"gap_slope_with_pressure_meV_per_GPa": null, "gap_slope_with_log_volume_eV": null, "least_direct_gap_slope_with_log_volume_eV": 0.83, "log_moment_slope_with_log_volume": 0.41, "hydrostatic_bulk_modulus_GPa": 90.9}, "structure": {"cell": {"a": 10.099}, "sites": [["Ag", "4a", 0, 0, 0], ["Ga", "4c", 0.25, 0.25, 0.25], ["Cr", "16e", 0.6283, 0.6283, 0.6283], ["S", "16e", 0.3829, 0.3829, 0.3829], ["S", "16e", 0.8608, 0.8608, 0.8608]], "relaxed_in": "r²SCAN", "starting_structure": "a calculated one, made by putting other elements into a structure from the Materials Project or the Crystallography Open Database and relaxing it with the learned potential PET-OMat"}, "ground_state": {"method": "r²SCAN", "program": "dft", "energy_above_hull_meV_per_atom": 0, "band_gap_eV": 1.25, "magnetic_order": "antiferromagnetic"}, "notes_on_the_results": {"notes": ["With 2% less and more volume (steps of 0.02 in ln V), and the shape and atoms relaxed, in the same magnetic order, the pressure changes by +1.90 and −1.73 GPa, which is a bulk modulus of 90.9 GPa.", "The r²SCAN gap changes by −28 meV when squeezed and by +19 meV when stretched. Those make no single slope. The squeezed side alone gives a dE/d ln V of 1.39 eV and the stretched side 0.93, and neither counts as a result.", "The least direct gap changes by −20 meV when squeezed and by +13 meV when stretched, so its dE/d ln V is 0.83 eV and its dE/dP is −9.1 meV per GPa.", "The integral of the spin density's size, which is 0.96 μB per atom, changes by −0.81% when squeezed and by +0.82% when stretched, so d ln m/d ln V is 0.41.", "A slope of under 1 eV in the volume is within the method's error, so even its sign is unsure.", "The remaining notes are on the crystal's structure and ground state.", "In its magnetic order, a distortion strains the crystal by up to 0.2%, which is averaged out in the structure that is given.", "Without a U, the gap in r²SCAN of a compound with moments on an open d shell can be several times too narrow."]}, "run_times": {"this_property": ["r²SCAN relaxation in a fixed cell, 5 runs (28 atoms, 72 k-points, spin-polarised): from 40 s (1 step) to 2.0 min (4 steps) on 16 vCPUs (AMD EPYC), summing to 6.0 min.", "r²SCAN single point with band energies, 3 runs (28 atoms, 72 k-points, spin-polarised): from 36 s (bands at 22 k-points) to 67 s (bands at 21 k-points) on 16 vCPUs (AMD EPYC), summing to 2.4 min.", "Together these used 2.3 vCPU-hours."]}}